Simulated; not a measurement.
{"compound": "Ga2(C5H10N)2(Me)4", "formula": "C14H32Ga2N2", "g_per_mol": 367.9, "ligands_with_charges_guessed_from_their_bond_lengths": {"C5H10N": "[NH-]C1CCCC1, bound by 1 N to 2 metal atoms in the start", "Me": "[CH3-], bound by 1 C in the start"}, "crystal": "This packing is hypothetical. The start is the measured structure of Al2(C5H10N)2(Me)4 (at 295 K, Craig et al., 2000, doi:10.1107/S0108270199012639; COD 2010530), with its Al replaced by Ga. A real crystal of the compound, if there is one, may pack or join in another way, which would probably make it less volatile. As it's used here, it's in P4_12_12 and is made of molecules, with 4 C14H32Ga2N2 in a primitive cell.", "method": "Plane-wave PAW DFT in VASP 6.6.1, at 520 eV, without spin–orbit coupling. rev-vdW-DF2 relaxed the crystal, with its cell and in its starting symmetry unless a mode at Γ proved clearly unstable, and the free molecule. r²SCAN-D4, r²SCAN+rVV10 and, in all but the dearest crystals, PBE0-D4 are single points on those structures. The compound is taken to stay this crystal and to evaporate whole: melting, other crystal forms, the loss of a ligand and decomposition weren't calculated, so a value doesn't show that it can be sublimed. Each molecule is in a cube that keeps it over 9 Å from its images, with a dipole correction. The crystal's k-mesh is 2×2×2 for its energies, in a primitive cell of 12.1×11.9×11.9 Å, and repeats over at least 10.5 Å for its relaxation. PBE0's exact exchange is cut off at 7 Å in both phases. No other size of molecule was tried in the vapour. Every method shares rev-vdW-DF2's harmonic vibrations. The crystal has no thermal expansion or disorder, which overstates the entropy of sublimation and the pressure. The gas is ideal, with one conformer and any mirror image. Above its melting point the real pressure is the liquid's, which is lower. The vibrations come from finite differences, of 0.007 Å in the gas and 0.007 Å in the crystal, in a cell of 200 atoms at one k-point, with Phonopy and no dipole–dipole correction. Imaginary modes count as real, and none as under 8 cm⁻¹. By our own approximation, each group that can turn has a weak further spring, so that its entropy tends to a free rotor's and doesn't grow without limit.", "known_errors": ["In a check against measurements, rev-vdW-DF2 met our marks for enthalpies and temperatures, but missed our mark for changes between like compounds. They're mostly halides, carbonyls, cyclopentadienyls and β-diketonates, with no amide or alkoxide. Some vibrations, single points and gases' shapes were redone after its first scores.", "On 69 measured crystals the enthalpy's mean error was 13% in rev-vdW-DF2, 13% in r²SCAN-D4, 19% in r²SCAN+rVV10 and 11% in PBE0-D4, with biases of +8%, +3%, +17% and +3%. Part of that is the measurements', as two of one compound differ by 13% on average, in the 39 that have several. In rev-vdW-DF2 the change between 92 like pairs was off by 14 kJ/mol (81% of its mean size), with the right sign in 40 of the 53 changes of 10 kJ/mol or more.", "On 29, the kelvins at which a measured pressure is reached were off by 8%, 12%, 8% and 12%, in that order of methods, and the pressures by a mean 1.0, 1.6, 1.0 and 1.7 powers of ten. For the 16 metal-organics, hypothetical packings included, log10 of the calculated pressure over the measured one averaged +1.2, +1.9, +0.1 and +2.4, and 9 M(acac)3's entropies of sublimation were 12 to 20% too high, which r²SCAN+rVV10's high enthalpies offset.", "Hypothetical packings were off by 24% in 25 enthalpies and 15% in 6 temperatures, in rev-vdW-DF2. The worst temperature, ZrBr4's, was off by -44%.", "A second DFT program, our DFT code, repeated 44 early crystals' static energies on the same structures. It differed by a mean 1.5% in r²SCAN+rVV10, but was always lower in rev-vdW-DF2: by 4 to 7% for compounds with carbon, and by up to 18% for halides.", "In small crystals, 680 eV (six tested) or finer grids (five) moved the static energies by 0.6% at most. Another 3 Å on the least vacuum and the mesh's least repeat (eleven) moved them by up to 0.3%, or 2% in SbI3. A larger cell for the vibrations moved six crystals' entropies by up to 1.6%, and their lowest optical modes by up to 7%, but in 39 whose first cell had forces of over 0.04 eV/Å it moved the entropy by up to 6%, and in 17 of those a low mode by 10 to 58%. ", "For a random 30 early molecules of over 35 atoms, a longer search of the gas's shapes, from another seed, gained at most 0.6 kJ/mol (0.3% of the static energy). "], "spin": {"net_unpaired_electrons": "0", "about": "No other spin of the crystal's own molecule was calculated. The monomer's spin was chosen separately."}, "sublimation": [{"change": "Ga2(C5H10N)2(Me)4, crystal → Ga2(C5H10N)2(Me)4, gas", "static_energy_kJ_per_mol": {"rev-vdW-DF2": 122.0, "r²SCAN-D4": 113.7, "r²SCAN+rVV10": 125.2, "PBE0-D4": 114.0, "range": "11.5 kJ/mol, 10% of their mean size"}, "enthalpy_at_298_K_kJ_per_mol": {"rev-vdW-DF2": 118.1, "r²SCAN-D4": 109.7, "r²SCAN+rVV10": 121.3, "PBE0-D4": 110.1, "range": "11.6 kJ/mol, 10% of their mean size"}, "entropy_at_298_K_and_1_bar_J_per_mol_K": 249, "zero_point_change_kJ_per_mol": -3.8}, {"change": "1/2 Ga2(C5H10N)2(Me)4, crystal → GaC7H16N (the monomer), gas", "static_energy_kJ_per_mol": {"rev-vdW-DF2": 152.8, "r²SCAN-D4": 159.1, "r²SCAN+rVV10": 166.8, "PBE0-D4": 159.4, "range": "14.0 kJ/mol, 9% of their mean size"}, "enthalpy_at_298_K_kJ_per_mol": {"rev-vdW-DF2": 146.5, "r²SCAN-D4": 152.8, "r²SCAN+rVV10": 160.5, "PBE0-D4": 153.1, "range": "14.0 kJ/mol, 9% of their mean size"}, "entropy_at_298_K_and_1_bar_J_per_mol_K": 248, "zero_point_change_kJ_per_mol": -6.5}], "vapour_pressure_over_the_crystal": {"°C": [25, 75, 125, 175], "log10_Pa": {"r²SCAN-D4": [-1.2, 1.5, 3.6, 5.2], "r²SCAN+rVV10": [-3.2, -0.2, 2.1, 3.8], "PBE0-D4": [-1.3, 1.5, 3.5, 5.1]}, "K_at_which_it_is_133_Pa_(1_Torr)": {"rev-vdW-DF2": 389, "r²SCAN-D4": 361, "r²SCAN+rVV10": 399, "PBE0-D4": 362, "range": "38 K, 10% of their mean size"}, "share_of_the_molecules_there": {"Ga2(C5H10N)2(Me)4": {"rev-vdW-DF2": 1.0, "r²SCAN-D4": 1.0, "r²SCAN+rVV10": 1.0, "PBE0-D4": 1.0}, "GaC7H16N (the monomer)": {"rev-vdW-DF2": 0.00014, "r²SCAN-D4": 5.2e-07, "r²SCAN+rVV10": 6.7e-06, "PBE0-D4": 5.6e-07}}}, "parts_of_the_first_static_energy_kJ_per_mol": {"parting_the_rigid_molecules_in_rev-vdW-DF2": 127.0, "their_relaxing_in_the_gas_in_rev-vdW-DF2": -5.0, "the_D4_term_of_r²SCAN-D4": 79.2, "the_D4_term_of_PBE0-D4": 128.9}, "in_rev-vdW-DF2": {"mean_bonds_Å": {"relaxed_crystal": {"Ga–C": 1.983, "Ga–N": 2.034}, "gas": {"Ga–C": 1.979, "Ga–N": 2.04}}, "crystal": {"stability": "In its first symmetry it had an imaginary mode at Γ, so it was pushed along that and relaxed again. That lowered it by 0.2 kJ/mol, and every value is of this lower form, of which the measured one may be an average.", "density_g_per_cm3": 1.43, "short_contacts_between_molecules_Å": {"C···H": 2.59, "H···H": 2.16, "N···C": 3.62}, "lowest_optical_modes_at_Γ_cm-1": "15 21 29 33 36 37 40 41 41 43 44 44", "space_group": "P2_1", "hall_symbol": "P 2yb", "cell_Å_and_degrees": [11.892, 12.056, 11.917, 90.0, 90.037, 90.0], "fractional_sites": "Ga 0.2484 0.6952 0.0914; Ga 0.0920 0.8053 0.2479; Ga 0.4054 0.4432 0.7483; Ga 0.2506 0.5564 0.5932; N 0.1472 0.6480 0.2201; N 0.2207 0.8526 0.1465; N 0.2764 0.3980 0.6452; N 0.3532 0.6016 0.7223; C 0.0330 0.3562 0.2042; C 0.9398 0.4175 0.2721; C 0.2062 0.1446 0.0330; C 0.2709 0.0824 0.9385; C 0.1238 0.4442 0.1786; C 0.9903 0.5310 0.3012; C 0.1784 0.0562 0.1228; C 0.3012 0.9694 0.9892; C 0.0672 0.5570 0.2011; C 0.2013 0.9434 0.0664; C 0.4072 0.6531 0.1188; C 0.1630 0.6680 0.9508; C 0.1196 0.8470 0.4064; C 0.9509 0.8324 0.1631; C 0.2290 0.1661 0.4384; C 0.2959 0.1056 0.5327; C 0.5600 0.8337 0.7717; C 0.4664 0.8938 0.7032; C 0.1962 0.2787 0.4889; C 0.3222 0.1950 0.6220; C 0.5095 0.7206 0.8032; C 0.3765 0.8048 0.6777; C 0.2964 0.3071 0.5652; C 0.4334 0.6926 0.7029; C 0.3730 0.3971 0.9045; C 0.5476 0.4138 0.6664; C 0.0942 0.6028 0.6255; C 0.3335 0.5858 0.4518; H 0.0680 0.2856 0.2514; H 0.9981 0.3214 0.1263; H 0.9131 0.3717 0.3474; H 0.8641 0.4284 0.2195; H 0.2570 0.2126 0.0686; H 0.1294 0.1833 0.9997; H 0.3454 0.1277 0.9087; H 0.2155 0.0705 0.8650; H 0.1583 0.4377 0.0930; H 0.1956 0.4359 0.2371; H 0.9268 0.5960 0.3166; H 0.0431 0.5248 0.3775; H 0.0919 0.0629 0.1555; H 0.2355 0.0640 0.1956; H 0.3169 0.9041 0.9262; H 0.3779 0.9765 0.0416; H 0.0141 0.5796 0.1281; H 0.1282 0.9203 0.0136; H 0.4643 0.7167 0.0848; H 0.4276 0.5735 0.0783; H 0.4243 0.6449 0.2094; H 0.1859 0.7265 0.8835; H 0.1777 0.5830 0.9199; H 0.0719 0.6764 0.9649; H 0.0870 0.7825 0.4632; H 0.0778 0.9258 0.4274; H 0.2103 0.8567 0.4230; H 0.8836 0.7737 0.1859; H 0.9197 0.9173 0.1780; H 0.9647 0.8242 0.0721; H 0.1970 0.6256 0.2869; H 0.2878 0.8752 0.1960; H 0.1558 0.1183 0.4090; H 0.2836 0.1792 0.3647; H 0.2469 0.0367 0.5687; H 0.3734 0.0686 0.4990; H 0.5876 0.8814 0.8455; H 0.6351 0.8213 0.7187; H 0.4305 0.9640 0.7504; H 0.5012 0.9290 0.6254; H 0.1199 0.2705 0.5416; H 0.1789 0.3432 0.4256; H 0.4089 0.1904 0.6545; H 0.2655 0.1862 0.6950; H 0.4565 0.7280 0.8793; H 0.5731 0.6561 0.8202; H 0.3431 0.8096 0.5915; H 0.3039 0.8136 0.7350; H 0.3685 0.3312 0.5116; H 0.4872 0.6689 0.6309; H 0.4431 0.4177 0.9612; H 0.3597 0.3068 0.9083; H 0.2965 0.4375 0.9368; H 0.6139 0.4739 0.6887; H 0.5783 0.3296 0.6854; H 0.5354 0.4189 0.5749; H 0.0374 0.5841 0.5550; H 0.0909 0.6929 0.6406; H 0.0611 0.5612 0.7009; H 0.3113 0.5262 0.3852; H 0.3152 0.6703 0.4213; H 0.4251 0.5802 0.4645; H 0.2091 0.3753 0.6943; H 0.3038 0.6241 0.7893"}, "gas": {"Ga2(C5H10N)2(Me)4": {"search": "The learned potential OrbMol-v2 relaxed 24 shaken starts, with any groups turned, and no other isomer tried. DFT relaxed the shape that it has in the crystal's start, and the potential's lowest. They ended within 0.3 kJ/mol.", "ligand_atoms_at_bonding_distance": "Ga has 2 C and 2 N (×2)", "dipole_D": 0.15, "symmetry_within_0.3_Å": {"symmetry_number": 2}, "lowest_modes_cm-1": "23 24 24 45 46 66 66 72 77 96 98 101", "structure_Å": "Ga -1.181 0.183 0.937; Ga 0.829 0.362 -1.219; N -1.018 -0.472 -0.989; N 0.485 1.299 0.560; C -2.586 -3.846 -1.661; C -1.523 -3.752 -2.801; C 3.596 2.280 2.473; C 2.533 2.185 3.613; C -2.582 -2.467 -0.977; C -0.957 -2.322 -2.720; C 2.809 2.115 1.159; C 1.183 1.970 2.903; C -1.179 -1.908 -1.257; C 1.559 1.318 1.563; C -2.752 1.373 1.101; C -0.703 -1.295 2.164; C 0.779 1.688 -2.687; C 2.206 -1.036 -0.956; H -3.582 -4.113 -2.042; H -2.303 -4.630 -0.941; H -1.953 -3.968 -3.790; H -0.722 -4.489 -2.637; H 4.153 3.227 2.501; H 4.338 1.473 2.576; H 2.524 3.082 4.249; H 2.757 1.332 4.272; H -2.821 -2.511 0.097; H -3.321 -1.794 -1.452; H 0.097 -2.251 -3.032; H -1.538 -1.635 -3.364; H 3.389 1.629 0.360; H 2.479 3.099 0.776; H 0.472 1.369 3.489; H 0.697 2.941 2.687; H -0.449 -2.445 -0.621; H 1.853 0.267 1.750; H -3.691 0.798 1.067; H -2.780 2.112 0.283; H -2.734 1.926 2.053; H -0.551 -0.922 3.188; H -1.506 -2.047 2.205; H 0.221 -1.805 1.850; H 0.724 1.191 -3.668; H 1.681 2.319 -2.682; H -0.096 2.351 -2.595; H 2.250 -1.713 -1.823; H 3.205 -0.588 -0.839; H 2.003 -1.646 -0.062; H -1.693 0.034 -1.576; H 0.206 2.273 0.381"}, "GaC7H16N (the monomer)": {"search": "The learned potential OrbMol-v2 relaxed 32 shaken starts, with its groups turned and its ligands swung about the metal. DFT relaxed the shape that it has in the crystal's start, and the potential's lowest. They ended within 0.3 kJ/mol.", "net_unpaired_electrons": 0, "ligand_atoms_at_bonding_distance": "Ga has 2 C and 1 N", "dipole_D": 0.16, "symmetry_within_0.3_Å_with_its_nearly_free_rotors_taken_as_round": {"symmetry_number": 1}, "lowest_modes_cm-1": "10 30 37 56 68 69 136 139 150 226 354 366", "structure_Å": "Ga -0.984 0.792 1.000; N 0.532 0.458 0.028; C -2.395 -0.573 0.866; C -0.989 2.460 2.037; C 1.646 -1.650 -2.884; C 2.392 -2.337 -1.697; C 1.075 -0.347 -2.307; C 2.074 -1.481 -0.453; C 0.812 -0.677 -0.826; H 1.303 1.127 0.053; H -3.249 -0.332 1.512; H -2.006 -1.560 1.158; H -2.756 -0.651 -0.170; H -1.829 3.102 1.732; H -1.112 2.246 3.110; H -0.054 3.021 1.899; H 2.304 -1.476 -3.748; H 0.825 -2.294 -3.237; H 3.475 -2.399 -1.877; H 2.036 -3.370 -1.565; H 0.173 0.011 -2.826; H 1.826 0.465 -2.350; H 1.937 -2.071 0.466; H 2.888 -0.759 -0.257; H -0.061 -1.357 -0.778"}}}, "run_times": ["r²SCAN single point on a molecule, to choose its spin, in VASP, 2 runs (25 to 50 atoms): 42 to 66 s each on 16 vCPUs (AMD EPYC).", "rev-vdW-DF2 relaxation of a crystal and its cell in VASP, 2 runs (200 atoms): 1,174 to 1,257 s each on 16 vCPUs (AMD EPYC, Intel Xeon).", "rev-vdW-DF2 force constants of a crystal by finite differences in VASP, 13 runs (200 atoms): 3,616 to 8,099 s each on 16 vCPUs (AMD EPYC, Intel Xeon).", "phonons and free energies from the force constants, in Phonopy, 2 runs (200 atoms): 8 to 12 s each on 4 vCPUs (AMD EPYC, Intel Xeon).", "single points on a crystal, up to r²SCAN+rVV10, in VASP (200 atoms): 1,533 s on 16 vCPUs (AMD EPYC).", "single points on a crystal, up to PBE0, in VASP (200 atoms): 8,566 s on 32 vCPUs (AMD EPYC).", "rev-vdW-DF2 single point on a molecule in its crystal's shape, in VASP, 2 runs (50 atoms): 132 to 201 s each on 16 vCPUs (AMD EPYC, Intel Xeon).", "a search of a molecule's shapes, with the learned potential OrbMol-v2, 3 runs (25 to 50 atoms): 37 to 97 s each on 8 vCPUs (Intel Xeon).", "rev-vdW-DF2 relaxation of a molecule in VASP, 4 runs (25 to 50 atoms): 368 to 853 s each on 16 vCPUs (AMD EPYC, Intel Xeon).", "rev-vdW-DF2 force constants of a molecule by finite differences in VASP, 6 runs (25 to 50 atoms): 1,230 to 2,248 s each on 16 vCPUs (AMD EPYC, Intel Xeon).", "single points on a molecule, up to r²SCAN+rVV10, in VASP, 2 runs (25 to 50 atoms): 189 to 483 s each on 16 vCPUs (AMD EPYC).", "single points on a molecule, up to PBE0, in VASP, 2 runs (25 to 50 atoms): 127 to 231 s each on 16 vCPUs (AMD EPYC, Intel Xeon)."]}